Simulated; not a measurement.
{"formula": "Sc5Te6", "space_group": "C2/m", "property": "orbital make-up of the electronic states", "method": {"name": "r²SCAN+rVV10, with Löwdin's projections of the states", "program": "our DFT code", "known_error": "In our tests on 61 crystals, our DFT code and VASP agreed within 0.05 eV on a centre and 1 point on a share nine times in ten, but another choice of orbitals often changes a share by 10 to 60% of itself, and typically moves a centre by 0.1 eV, or by 0.3 for an early metal's d and 0.7 for a metal's p."}, "notes": ["Our DFT code projects the states on free atoms' orbitals, made orthogonal by Löwdin's method, and our own script averages over energy, so counts and shares are approximate.", "A shell's centre is the mean energy of the middle 80% of its filled states, over all its element's atoms, and its marks are the means around their 10% and 90% points. Its count includes its share of the bonds, so a formally empty shell has one too.", "Energies are from the Fermi level, and states are counted down to −17 eV. A shell may have gaps between its marks, so its centre is a mean and needn't be a level. Weight in a distant band can pull a mark far out, and the centre too.", "Densities of states are of both spins, and are converged to about 5%, except beside narrow peaks and in dips. Those at the Fermi level are averaged over about 0.1 eV, so beside a steep edge they take in its tail.", "The rest of the states lies in shells that aren't named, such as most elements' outer s, or in no orbital, as between the atoms. Most metals' empty p shells aren't projected on, so their neighbours' counts and shares take in part of that weight.", "The d shell of Sc is wide enough to take in part of the neighbours' states, so its weight in the filled states and at the Fermi level can be too high.", "These states are calculated without spin–orbit coupling, which would split Te 5p."], "values": {"filled_shells": {"Sc 3d": {"electrons_per_atom": 1.9, "centre_eV": -3.0, "lower_mark_eV": null, "upper_mark_eV": -0.2}, "Te 5s": {"electrons_per_atom": 1.7, "centre_eV": -12.37, "lower_mark_eV": -12.9, "upper_mark_eV": -11.5}, "Te 5p": {"electrons_per_atom": 4.7, "centre_eV": -4.01, "lower_mark_eV": -5.6, "upper_mark_eV": -2.6}}, "states_at_the_fermi_level_per_eV_per_atom": 0.58, "mean_states_per_eV_per_atom_in_ranges_from_the_fermi_level": {"−1.5 to 0 eV": 0.18, "−0.3 to 0 eV": 0.47, "0 to 0.3 eV": 0.61, "0 to 1.5 eV": 1.54}, "shares_at_the_fermi_level_percent": {"Sc 3d": 87, "Te 5p": 7, "the rest": 6}, "states_at_the_fermi_level_per_eV_per_atom_of_its_element": {"Sc 3d": 1.11, "Te 5s": 0.004, "Te 5p": 0.074}}, "structure": {"cell": {"a": 7.142, "b": 12.321, "c": 7.128, "beta": 109.56}, "sites": [["Sc", "2a", 0, 0, 0], ["Sc", "4g", 0, 0.3311, 0], ["Sc", "4h", 0, 0.1646, 0.5], ["Te", "4i", 0.256, 0, 0.7467], ["Te", "8j", 0.2445, 0.3366, 0.7452]], "relaxed_in": "r²SCAN+rVV10", "starting_structure": "a calculated one from the Alexandria database"}, "ground_state": {"method": "r²SCAN+rVV10", "program": "our DFT code", "energy_above_hull_meV_per_atom": 29, "magnetic_order": "none"}, "notes_on_the_results": {"notes": ["Part of Sc 3d lies far down, among the s bands, which pull its lower mark down to −7.7 eV, so that isn't given as a value.", "Within 1.5 eV of the Fermi level the density of states, per eV and atom and averaged over about 0.1 eV, is highest (3.22) at the upper end of that range. Unaveraged, it is under 0.002, as in a gap or a very light band, from about −1.37 to −1.12 eV.", "The remaining notes are on the crystal's structure and ground state.", "The crystal lies 29 meV per atom above another structure of this formula, one built by analogy with a form of Zr₅Te₆, in space group P-3m1."]}, "run_times": {"this_property": ["Our DFT code, r²SCAN+rVV10 single point with density of states (11 atoms, 6×6×6 k-mesh, 1,210-point k-mesh for the density of states): 58 s on 16 vCPUs (AMD EPYC)."]}}